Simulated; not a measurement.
{"material": "amorphous Zn₆₅In₂₅Al₁₀ oxide", "nominal_atomic_percent": {"Al": 4.6, "In": 11.49, "O": 54.02, "Zn": 29.89}, "how_its_cells_were_made": "The learned potential PET-MAD-S 1.6 cooled 6 melts of about 100 atoms (starting temperature 2700 to 3400 K) at 60 to 75 K/ps, with its pressure corrected to DFT's, to 45% of their starting temperature, and then to 300 K in a few ps. VASP, in r²SCAN+rVV10 without spin, then relaxed each glass's atoms and volume at 0 K. Springs kept the hot anions from pairing. So fast a quench leaves more disorder than a real glass has, and the composition may really crystallise or unmix.", "cell": "Number 1 of 6. One cell's values scatter about the glass's.", "atoms_in_the_cell": {"Al": 5, "In": 11, "O": 54, "Zn": 30}, "structure": {"method": "A learned potential's quench, last relaxed in r²SCAN+rVV10 by our DFT code.", "cubic_cell_side_angstrom": 10.582, "positions_angstrom": {"Al": [[0.46, 8.91, 6.95], [2.74, 3.59, 8.1], [7.74, 1.84, 9.93], [7.74, 3.58, 6.73], [2.29, 1.86, 0.05]], "In": [[9.37, 5.47, 4.89], [8.31, 8.72, 4.71], [10.44, 2.48, 1.7], [3.96, 8.74, 5.42], [9.75, 5.53, 1.62], [4.61, 6.74, 0.29], [5.52, 9.16, 2.27], [7.65, 8.34, 10.41], [10.4, 10.36, 9.51], [3.08, 9.54, 8.63], [6.84, 3.39, 2.98]], "O": [[8.45, 0.51, 9.03], [6.65, 2.05, 6.76], [8.96, 6.69, 3.23], [7.98, 3.85, 4.83], [10.35, 8.81, 5.34], [7.28, 1.45, 3.59], [5.95, 1.97, 9.75], [1.41, 2.02, 5.06], [7.77, 4.6, 1.56], [1.57, 9.15, 10.03], [7.4, 9.94, 6.15], [2.1, 2.02, 1.83], [6.6, 10.04, 0.64], [8.92, 5.0, 7.13], [4.66, 1.87, 4.62], [3.28, 4.31, 4.56], [3.23, 5.47, 1.33], [3.35, 0.67, 9.87], [6.94, 7.65, 8.57], [6.14, 4.61, 6.72], [9.53, 9.06, 0.25], [1.01, 3.29, 7.92], [0.67, 10.58, 7.57], [8.47, 1.89, 0.94], [5.67, 9.3, 4.29], [0.13, 4.09, 0.4], [5.84, 5.34, 3.6], [2.16, 8.3, 7.03], [5.01, 3.17, 1.88], [4.13, 0.15, 1.87], [8.32, 9.22, 2.76], [6.35, 7.41, 1.27], [3.29, 5.14, 7.43], [1.14, 9.57, 2.55], [3.74, 8.15, 1.58], [4.04, 7.62, 9.1], [1.1, 5.93, 9.15], [5.64, 5.19, 9.8], [5.07, 7.29, 6.39], [9.21, 2.24, 6.46], [0.66, 6.99, 1.43], [4.65, 10.14, 7.34], [10.01, 8.09, 8.1], [3.68, 2.4, 7.22], [10.45, 4.14, 3.2], [7.93, 6.97, 5.7], [0.57, 1.6, 10.25], [0.74, 5.38, 5.68], [2.98, 3.38, 9.88], [8.26, 3.34, 9.09], [2.72, 7.3, 4.28], [2.58, 10.18, 4.89], [9.98, 1.14, 3.2], [8.83, 6.44, 10.38]], "Zn": [[6.18, 0.63, 4.99], [7.17, 6.28, 2.54], [1.25, 0.66, 3.61], [1.36, 3.83, 4.4], [8.16, 0.76, 7.18], [3.12, 1.26, 5.71], [3.89, 1.8, 2.83], [0.48, 1.75, 6.75], [6.21, 6.08, 5.35], [1.83, 4.96, 0.12], [2.35, 7.01, 2.36], [10.19, 3.17, 9.32], [7.62, 4.93, 10.12], [5.29, 6.0, 7.97], [4.11, 4.69, 2.88], [2.52, 9.63, 1.16], [4.78, 3.5, 5.79], [8.5, 6.9, 7.65], [4.94, 3.54, 10.54], [0.1, 7.47, 9.98], [2.52, 6.78, 8.23], [1.32, 8.67, 4.27], [5.24, 1.42, 7.93], [2.69, 5.87, 5.6], [10.08, 8.63, 2.07], [6.18, 8.83, 7.27], [0.23, 5.12, 7.56], [5.09, 0.58, 0.23], [8.16, 0.41, 2.12], [9.01, 2.11, 4.53]]}}, "density": {"method": "The volume that VASP's r²SCAN+rVV10 gave after the learned potential's quench.", "known_error": "It was 4% from the measured density (root mean square) in 45 oxide glasses and dense films.", "g_per_cm3": 5.92}, "thermal_conductivity": {"method": "Calculated by the harmonic theory of Allen and Feldman, in r²SCAN+rVV10 without spin, by our plane-wave PAW DFT code. That relaxed the cell's atoms again at its volume, to 0.003 eV/Å, and found its force constants by perturbation theory, at 500 eV and Γ. They were interpolated to 4×4×4 wavevectors, with the long-ranged forces of the Born charges. A mode's diffusivity sums its couplings to the others by the heat flux, and we gave that sum's delta function a Gaussian's standard deviation of 1 meV, which is four spacings of the lower half of the modes. The modes have Bose–Einstein statistics, and the structure is frozen at every temperature. Anharmonicity, the long free paths of sound waves, any electrons' heat and a film's interfaces are left out.", "known_error": "It usually reads low, and it failed its check on films. For about 55 bulk oxide glasses at room temperature, it gave a median 0.8 of the measured value, and 0.65 to 1.1 for eight in ten. About a quarter of those were measured as diffusivities, which we multiplied by our own heat capacities. For 19 oxide and nitride films the median was 0.8 too, but that range was 0.5 to 1.6, and it predicted the changes between one laboratory's films no better than assuming none. In–Zn and In–Ga–Zn oxides read 0.45 to 0.75, and no oxide of Hf or Zr could be checked. Other temperatures are nearly unchecked, and the cold values can be much lower still, as Si₃N₄'s was at 100 K.", "cautions": ["Some of these results are doubtful; see the notes after them."], "at_300_k_w_per_m_k": 0.796, "along_x_y_and_z_at_300_k_w_per_m_k": [0.786, 0.802, 0.799], "by_temperature_w_per_m_k": {"100 K": 0.461, "150 K": 0.597, "200 K": 0.689, "250 K": 0.752, "300 K": 0.796, "400 K": 0.847, "500 K": 0.875, "600 K": 0.892}, "notes_on_the_results": {"cautions": ["In this cell, the Bragg reflections are near or over our limit for a glass, so there may be some crystalline order."]}}, "dielectric_response": {"method": "Perturbation theory in r²SCAN+rVV10 by our DFT code, on a shifted 2×2×2 mesh, with the ions' part from the harmonic modes at Γ. One soft mode can dominate that part in a cell.", "known_error": "These weren't themselves checked against measurements. In 356 oxide cells both constants were a median 2% above those of a method in VASP, whose static constant erred by about 25% against measured oxides. That one was 1.6 to 1.8 times too high for five of nine films with much La or Zr, and only 0.4 to 0.6 of the four highest measured constants, those of Nb₂O₅, SrTa₂O₆, LaLuO₃ and a bismuth borate.", "electronic_dielectric_constant": 4.22, "static_dielectric_constant": 14.8, "mean_born_charges_e": {"Al": 2.82, "In": 3.17, "O": -2.09, "Zn": 2.13}}, "run_times": ["r²SCAN+rVV10 relaxation, perturbation theory with a field and Allen–Feldman sums in our DFT code (100 atoms): 533 s on 16 vCPUs (AMD EPYC)."]}